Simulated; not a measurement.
{"formula": "ScZr2Fe", "space_group": "Imm2", "property": "relaxed structure and formation energy", "method": {"name": "r²SCAN", "program": "dft", "known_error": "On magnetic metals in our tests, it missed measured formation enthalpies by 0.08 eV per atom and volumes by 2% on average. Its competing phases and elements may have used any of our builds. Put on one zero, their energies agreed within 0.13 meV per atom in nine of ten, but about one magnetic run in fifty ended in another state."}, "notes": ["A learned potential took the relaxation's first steps, and DFT finished it. No distortion of lower symmetry was looked for, except any that an order of spins or orbitals brings, so the crystal may be unstable against one.", "The hull is built from a list of measured and predicted phases of these elements, in the same method. Most of those were relaxed by a learned potential and then loosely by DFT, which in a few left the potential's cell as it was.", "In our tests the cohesive energies of 22 transition metals missed by 0.4 eV per atom on average, and a compound carries its elements' errors in proportion.", "The states at the Fermi level are averaged over about 0.1 eV.", "A label such as Zr1 counts that element's sites, in the structure's order.", "The formation energy is relative to hcp Sc (ferromagnetic in r²SCAN, unlike the real metal; the moments lower that metal by about 40 meV per Sc atom), ω-Zr (lower in r²SCAN than its usual form) and ferromagnetic bcc Fe.", "Our list of phases has no other structure of this formula, so none was compared.", "r²SCAN puts the magnetic metals Cr, Fe and Co too low in energy beside many of their compounds, so one that has been made can seem unstable, most of all where that element is among its competing phases. In our tests, the formation energies of CoSb, Co₂P, Zr₂Co, HfCo₂, FeGe, FeSi and Cr₃Si lay about 0.1 to 0.2 eV per atom above measured ones, but those of Pt's alloys with Cr or Fe (CrPt₃, FePt, FePt₃ and Fe₃Pt) lay about as far below.", "r²SCAN can give a metal moments that are too large, or that the real one lacks, and can choose the wrong order."], "values": {"formation_energy_eV_per_atom": 0.03, "energy_above_hull_meV_per_atom": 119, "cohesive_energy_eV_per_atom": 4.99, "band_gap_eV": 0.0, "states_at_fermi_level_per_eV_per_atom": 0.68, "unenhanced_sommerfeld_coefficient_mJ_per_K2_per_mol_of_atoms": 1.61, "density_g_per_cm3": 5.93, "volume_Å3_per_atom": 19.84, "magnetic_order": "antiferromagnetic", "kind_of_order_is_decided_in_this_method": true, "net_moment_μB_per_formula_unit": 0.0, "dimensions_of_bonding": 3, "is_polar": true, "nearest_neighbours_Å": {"Zr–Fe": 2.59, "Sc–Fe": 2.68}, "neighbours": {"Sc": "2 Fe at 2.68 Å (76° apart), 8 Zr (4 at 3.05, 2 at 3.17 and 2 at 3.34 Å) and 2 Sc at 3.32 Å", "Zr1": "2 Fe at 2.59 Å (80° apart), 4 Sc at 3.05 Å and 6 Zr (2 at 3.16, 2 at 3.32 and 2 at 3.36 Å)", "Zr2": "4 Fe at 2.93 Å, 6 Zr (2 at 3.16, 2 at 3.32 and 2 at 3.36 Å) and 4 Sc (2 at 3.17 and 2 at 3.34 Å)", "Fe": "6 Zr (2 at 2.59 and 4 at 2.93 Å) and 2 Sc at 2.68 Å"}, "shortest_distances_of_other_pairs_Å": {"Fe–Fe": 3.32}, "lowest_mixture_of_other_formulas": [{"formula": "ScZr8", "space_group": "P6/mmm", "share_of_atoms": 0.492, "formation_energy_eV_per_atom": -0.02, "structure_is_by_analogy": true}, {"formula": "ScZrFe4", "space_group": "F-43m", "share_of_atoms": 0.375, "formation_energy_eV_per_atom": -0.211, "structure_is_from": "the Materials Project"}, {"formula": "Sc", "share_of_atoms": 0.133}], "energy_above_that_mixture_meV_per_atom": 119}, "structure": {"cell": {"a": 3.318, "b": 4.824, "c": 9.915}, "sites": [["Sc", "2a", 0, 0, 0], ["Zr", "2a", 0, 0, 0.4127], ["Zr", "2b", 0, 0.5, 0.2075], ["Fe", "2b", 0, 0.5, 0.7123]], "relaxed_in": "r²SCAN", "before_relaxation": {"source": "a calculated one from the Alexandria database", "space_group": "Imm2", "cell": {"a": 3.26, "b": 4.838, "c": 9.902}, "sites": [["Sc", "2a", 0, 0, 0], ["Zr", "2a", 0, 0, 0.4124], ["Zr", "2b", 0, 0.5, 0.2058], ["Fe", "2b", 0, 0.5, 0.7104]]}}, "run_times": {"relaxation_and_ground_state": ["The learned potential PET-OMat, first guess at the structure, which DFT may not use (4 atoms): 10 s on 4 vCPUs (AMD EPYC).", "r²SCAN single point, 9 runs: from 7 s (4 atoms, 432 k-points, light settings) to 55 s (8 atoms, 216 k-points, spin-polarised, light settings) on 4 vCPUs (Intel Xeon), summing to 3.5 min.", "r²SCAN single point, 9 runs (spin-polarised): from 9 s (8 atoms, 240 k-points, light settings) to 60 s (16 atoms, 120 k-points, light settings) on 16 vCPUs, summing to 4.2 min.", "r²SCAN relaxation, 3 runs (spin-polarised): from 18 s (4 atoms, 480 k-points, 5 steps) to 59 s (4 atoms, 2,880 k-points, 4 steps) on 16 vCPUs (Intel Xeon), summing to 99 s.", "r²SCAN single point, 4 runs (4 atoms, spin-polarised, light settings): from 27 s (432 k-points) to 42 s (480 k-points) on 4 vCPUs (Intel Xeon), summing to 2.5 min.", "r²SCAN single point with band energies (8 atoms, 576 k-points, bands at 261 k-points, spin-polarised): 39 s on 16 vCPUs (Intel Xeon).", "Together these used 2.1 vCPU-hours."]}}